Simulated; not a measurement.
{"formula": "NbFe4Zn", "space_group": "F-43m", "property": "Bader charges", "method": {"name": "r²SCAN, with Bader's analysis of the density", "program": "our DFT code", "known_error": "In our tests on over 100 crystals, our DFT code's and VASP's mean charges of an element differed by 0.01 e in the median, and by about 0.3 e at most, in perchlorates, where our DFT code's match a calculation with all the electrons."}, "notes": ["A Bader charge is not an oxidation state: in a salt it's usually smaller, and in an alloy it also counts how the atoms share the space.", "Our own script averages the atoms' charges, and gives any maximum of the density on a bond between two like atoms of a non-metal or metalloid to those atoms.", "Electrons between the atoms, as in an electride, count as an atom's unless the density has a maximum there.", "The remaining notes are on the crystal's structure and ground state.", "r²SCAN puts the magnetic metals Cr, Fe and Co too low in energy beside many of their compounds, so one that has been made can seem unstable, most of all where that element is among its competing phases.", "r²SCAN can give a metal moments that are too large, or that the real one lacks, and can choose the wrong order."], "structure": {"cell": {"a": 6.761}, "sites": [["Nb", "4a", 0, 0, 0], ["Fe", "16e", 0.6243, 0.6243, 0.6243], ["Zn", "4c", 0.25, 0.25, 0.25]], "relaxed_in": "r²SCAN", "starting_structure": "a calculated one from the Open Quantum Materials Database"}, "values": {"mean_charges_e": {"Nb": 1.01, "Fe": -0.27, "Zn": 0.06}, "mean_basin_volumes_Å3": {"Nb": 14.6, "Fe": 12.4, "Zn": 13.1}}, "ground_state": {"method": "r²SCAN", "program": "our DFT code", "energy_above_hull_meV_per_atom": 71, "magnetic_order": "ferrimagnetic"}, "run_times": {"this_property": ["Our DFT code, r²SCAN single point with Bader charges (6 atoms, 11×11×11 k-mesh, spin-polarised): 52 s on 4 vCPUs (Intel Xeon)."]}}